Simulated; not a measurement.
{"material": "amorphous Hf₅₆Si₂₇Al₁₇ oxynitride with 6% N", "nominal_atomic_percent": {"Al": 5.95, "Hf": 19.59, "N": 3.9, "O": 61.12, "Si": 9.44}, "how_its_cells_were_made": "The learned potential PET-MAD-S 1.6 cooled 6 melts of about 101 atoms (starting temperature 4100 to 4500 K) at 90 to 99 K/ps, with its pressure corrected to DFT's, to 45% of their starting temperature, and then to 300 K in a few ps. VASP, in r²SCAN+rVV10 without spin, then relaxed each glass's atoms and volume at 0 K. Springs kept the hot anions from pairing. So fast a quench leaves more disorder than a real glass has, and the composition may really crystallise or unmix.", "cell": "Number 1 of 6. One cell's values scatter about the glass's.", "atoms_in_the_cell": {"Al": 6, "Hf": 20, "N": 4, "O": 63, "Si": 10}, "structure": {"method": "A learned potential's quench, last relaxed in r²SCAN+rVV10 by our DFT code.", "cubic_cell_side_angstrom": 10.713, "positions_angstrom": {"Al": [[1.26, 1.06, 5.16], [1.78, 3.7, 5.01], [10.63, 10.48, 7.25], [3.46, 9.3, 0.8], [7.62, 10.04, 8.74], [3.79, 4.46, 10.57]], "Hf": [[2.06, 1.99, 2.06], [8.03, 6.69, 9.13], [7.9, 1.15, 2.07], [10.18, 0.19, 10.57], [2.44, 8.71, 6.49], [10.62, 9.59, 3.55], [7.12, 2.58, 9.24], [7.17, 6.6, 3.66], [10.27, 6.67, 5.83], [6.68, 8.41, 1.01], [2.7, 5.77, 7.72], [4.98, 8.29, 8.7], [1.41, 5.55, 2.65], [9.55, 3.95, 4.5], [10.05, 7.66, 1.11], [1.5, 2.52, 9.68], [8.31, 10.07, 5.5], [3.81, 2.93, 7.16], [9.91, 4.22, 0.57], [6.32, 5.06, 6.83]], "N": [[0.63, 0.66, 8.76], [9.54, 6.97, 7.79], [3.11, 2.11, 5.34], [1.95, 0.03, 6.54]], "O": [[6.1, 6.02, 5.15], [10.01, 4.48, 2.52], [1.17, 0.62, 3.38], [3.15, 9.58, 8.51], [9.46, 1.8, 0.99], [10.3, 8.66, 9.93], [2.83, 6.64, 3.48], [4.36, 4.9, 6.91], [3.81, 7.47, 7.3], [8.23, 0.67, 9.7], [5.8, 8.26, 2.93], [2.19, 8.19, 0.33], [6.7, 6.41, 0.13], [9.63, 8.42, 5.04], [7.35, 1.06, 5.76], [0.63, 8.84, 7.58], [4.05, 8.5, 4.89], [3.88, 0.23, 0.6], [8.82, 5.9, 4.55], [6.06, 9.73, 8.0], [2.94, 5.51, 1.02], [1.26, 6.71, 9.11], [3.06, 1.59, 8.54], [6.78, 8.79, 5.12], [1.07, 3.45, 0.72], [5.58, 1.5, 9.8], [1.25, 1.01, 0.43], [3.59, 6.31, 9.61], [0.34, 2.62, 5.02], [0.29, 7.53, 2.84], [1.52, 6.82, 6.42], [6.08, 1.82, 1.55], [10.29, 9.7, 1.52], [8.89, 9.99, 7.48], [7.65, 3.79, 5.69], [8.15, 2.51, 3.68], [5.85, 3.08, 7.66], [10.36, 0.11, 5.51], [3.54, 2.7, 0.49], [7.35, 10.17, 1.27], [8.73, 10.54, 3.54], [10.49, 3.74, 9.17], [7.87, 3.81, 0.25], [1.65, 8.83, 4.56], [3.81, 1.6, 2.8], [2.08, 4.05, 6.72], [9.95, 4.56, 6.58], [2.09, 3.7, 3.21], [3.26, 9.19, 2.51], [5.12, 0.04, 4.33], [9.23, 6.07, 10.64], [6.29, 6.72, 8.06], [8.27, 7.58, 2.07], [0.65, 5.19, 4.61], [6.7, 5.15, 2.36], [5.51, 4.21, 10.58], [0.73, 6.12, 0.74], [4.89, 8.56, 0.03], [5.57, 2.6, 4.61], [7.58, 8.58, 9.8], [7.97, 4.69, 8.39], [2.85, 4.01, 9.07], [8.69, 2.4, 7.89]], "Si": [[2.27, 0.21, 8.17], [2.9, 8.21, 3.69], [0.05, 7.76, 8.64], [4.81, 1.54, 0.52], [9.37, 3.84, 7.91], [2.23, 6.64, 10.62], [4.35, 1.54, 4.29], [5.44, 9.17, 4.29], [6.68, 4.91, 0.75], [7.13, 2.43, 4.99]]}}, "density": {"method": "The volume that VASP's r²SCAN+rVV10 gave after the learned potential's quench.", "known_error": "It was 4% from the measured density (root mean square) in 45 oxide glasses and dense films.", "g_per_cm3": 6.86}, "thermal_conductivity": {"method": "Calculated by the harmonic theory of Allen and Feldman, in r²SCAN+rVV10 without spin, by our plane-wave PAW DFT code. That relaxed the cell's atoms again at its volume, to 0.003 eV/Å, and found its force constants by perturbation theory, at 500 eV and Γ. They were interpolated to 4×4×4 wavevectors, with the long-ranged forces of the Born charges. A mode's diffusivity sums its couplings to the others by the heat flux, and we gave that sum's delta function a Gaussian's standard deviation of 1.3 meV, which is four spacings of the lower half of the modes. The modes have Bose–Einstein statistics, and the structure is frozen at every temperature. Anharmonicity, the long free paths of sound waves, any electrons' heat and a film's interfaces are left out.", "known_error": "It usually reads low, and it failed its check on films. For about 55 bulk oxide glasses at room temperature, it gave a median 0.8 of the measured value, and 0.65 to 1.1 for eight in ten. About a quarter of those were measured as diffusivities, which we multiplied by our own heat capacities. For 19 oxide and nitride films the median was 0.8 too, but that range was 0.5 to 1.6, and it predicted the changes between one laboratory's films no better than assuming none. In–Zn and In–Ga–Zn oxides read 0.45 to 0.75, and no oxide of Hf or Zr could be checked. Other temperatures are nearly unchecked, and the cold values can be much lower still, as Si₃N₄'s was at 100 K.", "at_300_k_w_per_m_k": 0.764, "along_x_y_and_z_at_300_k_w_per_m_k": [0.759, 0.773, 0.761], "by_temperature_w_per_m_k": {"100 K": 0.353, "150 K": 0.499, "200 K": 0.613, "250 K": 0.699, "300 K": 0.764, "400 K": 0.85, "500 K": 0.9, "600 K": 0.931}}, "dielectric_response": {"method": "Perturbation theory in r²SCAN+rVV10 by our DFT code, on a shifted 2×2×2 mesh, with the ions' part from the harmonic modes at Γ. One soft mode can dominate that part in a cell.", "known_error": "These weren't themselves checked against measurements. In 356 oxide cells both constants were a median 2% above those of a method in VASP, whose static constant erred by about 25% against measured oxides. That one was 1.6 to 1.8 times too high for five of nine films with much La or Zr, and only 0.4 to 0.6 of the four highest measured constants, those of Nb₂O₅, SrTa₂O₆, LaLuO₃ and a bismuth borate.", "electronic_dielectric_constant": 3.76, "static_dielectric_constant": 15.0, "mean_born_charges_e": {"Al": 2.96, "Hf": 4.83, "N": -2.56, "O": -2.2, "Si": 3.48}}, "run_times": ["r²SCAN+rVV10 relaxation, perturbation theory with a field and Allen–Feldman sums in our DFT code (103 atoms): 642 s on 16 vCPUs (AMD EPYC)."]}